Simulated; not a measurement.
{"title": "Selective deposition: a molecule's loss from a full layer of SiMe₃(NMe₂) [(dimethylamino)trimethylsilane] on bare C54-TiSi₂(001), by H₂ [hydrogen]", "notation": "A star marks what is bound to the surface. Where an atom or a bond is called the face's, it may be the layer's.", "scope": "Only a few sorts of loss were searched, and “the by-product” is whatever leaves the layer. The co-reactant has to react within the layer. Any that splits elsewhere on the metal and diffuses in is left out. No other isomer of what leaves was searched.", "series": [{"series": "Selective deposition: a molecule's loss from a layer of SiMe₃(NMe₂) [(dimethylamino)trimethylsilane] on each surface, by H₂ [hydrogen]", "what_changes": "the surface"}, {"series": "Selective deposition: a molecule's loss from a layer of each inhibitor on bare C54-TiSi₂(001), by H₂ [hydrogen]", "what_changes": "the inhibitor"}, {"series": "Selective deposition: a molecule's loss from a layer of SiMe₃(NMe₂) [(dimethylamino)trimethylsilane] on bare C54-TiSi₂(001), by each co-reactant", "what_changes": "the co-reactant"}], "method": {"slab": "The slab was cut from the bulk crystal, with 4 atomic layers. The lowest 2 are held at the bulk's places. It carries a layer of SiC₅H₁₄N and H from SiMe₃(NMe₂), held by C–Si and N–Ti bonds (SiMe₃(NMe₂) → SiC₅H₁₄N* + H*), with 2 in the cell, or 1.3 per nm². Learned potentials proposed that packing, and it's full by our own criterion. For each sort of loss up to three molecules were tried, from the half that the potential finds better held (or the nearest pairs, for a disulfide), and the easiest is given. A weaker one may go sooner, and the last ones later. For this record DFT relaxed all but the 48 held atoms of the slab's 140 (Ti₃₂Si₆₆C₁₀H₃₀N₂), in a periodic cell of 12.55 by 12.62 Å at 98° (1.57 nm²) that is 27.5 Å high.", "dft": "Plane-wave PAW DFT, with a cutoff of 510 eV (around which the plane waves fade out), a 2×2 mesh of k-points shifted from Γ by 0.5 and 0.5 of a step, Gaussian smearing of 0.2 eV and a dipole correction. Each gas is one molecule in a box, at the same cutoff. Structures were converged on r²SCAN+rVV10's own forces, to 0.03 eV/Å unless a doubt says otherwise, by our optimiser, in which a learned potential only chooses the next point. Each energy is then a single point with a search for lower electronic states, magnetic ones included. The values in optB88-vdW, rev-vdW-DF2 and RPBE are such single points on r²SCAN+rVV10's structures, and not those methods' own minima or saddles. RPBE has no dispersion term, so can put a state that dispersion binds, as it does a large adsorbed molecule, far too high.", "search_for_poses": "The bound state is the lowest unreacted one that the searches for reactions met, so only places near the reacting sites were tried.", "search_for_reactions": "The sorts of reaction were chosen by rule, from the molecule's groups and the face's sites. Each was searched with the potential PET-MAD (PET-MAD-S 1.6, learned from r²SCAN without spin), with D3(BJ) added, from many docked starts at a few sites of each kind, by climbing from half-made bonds and by driving them. DFT followed the likeliest paths of the likeliest sorts, going by their tops and by how firmly their products are held. A product is its own path's, and a lower one may lie at another site. A saddle has a negative curvature in DFT, and was followed down on both sides. No barrier was searched for between the gas, the bound state and a path's own start. A lower path, or another reaction altogether, may exist.", "warnings": "The optimiser's points go through the program's interface for dynamics, which can warn of a trajectory's energy whenever the search jumps to an unrelated structure. A real change of electronic state at a given structure shows against its single point, and is then listed as a doubt.", "states": "All of these are r²SCAN+rVV10's, unless a key names another method. An atom's number is its place in the cell, and a bonded neighbour is any atom within about 1.3 times the sum of the covalent radii, which at a saddle can be a mere contact. Energies count from the surface before the step, with any arriving gas far away. An imaginary wavenumber is from DFT's curvature along a direction that the optimiser's model gave, so its size is a lower limit. Where a molecule has no bound empty level, its LUMO is a state of its box. A d band's centre is taken from 10 eV below the Fermi level to 5 eV above. The dipole is the whole cell's, and is positive where its positive end is on top. Lists of vibrations hold the other atoms still, and so can give a smaller imaginary one. Positions are those of the molecule and the atoms that hold it, with the vacuum along +z."}, "known_errors": ["This method's transition states missed our check against measurements: r²SCAN+rVV10 put 18 of 19, mostly of small molecules on silicon and metals, lower against the gas than experiments do, and was off by 0.38 eV on average (76% of their mean size, or 3.7 decades in a rate at 250 °C), and rev-vdW-DF2 by 0.30 eV (59%). A second check judged r²SCAN+rVV10's mean errors by pass marks that we fixed beforehand. Its measurements are mostly of small molecules, and its desorptions mostly of weakly bound ones, near 200 K. The 55 free-energy barriers to desorption from metals were 22% off, mostly too high, which passes, but is no better than guessing one value for all (rev-vdW-DF2 was 30% off, mostly too low, and misses). Without Au and Ag r²SCAN+rVV10's error is 32%, which would miss. The 31 on bare oxides and graphite were 18% off, which passes (rev-vdW-DF2 was 29% off, and misses). The 20 prefactors of desorption were 1.5 decades off, mostly too high, which only just passes, but is no better than guessing one value for all. The 16 free-energy barriers to a first reaction on metals were 26% off, mostly too low, which misses (rev-vdW-DF2 was 26% off, mostly too low, and misses). The 14 free-energy barriers to a layer's decomposition on metals were 51% off, mostly too high, which misses, and is no better than guessing one value for all (rev-vdW-DF2 was 50% off, and misses). The worst was four times too high, in a perfect layer that left its fragments no free site, and 3 more layers gave no value. The 10 chances that a precursor reacts at a collision were 4.2 decades off, too high in 8, which misses, and is no better than guessing one value for all (rev-vdW-DF2 was 4.0 decades off, too high in 8, and misses). About half of those references are our estimates from the dose that saturates a face, whereas the calculation is for its best site. The 12 chances that H₂ or CH₄ reacts at a collision with a metal were 1.6 decades off, too high in 12, which passes (rev-vdW-DF2 was 1.0 decades off, too high in 10, and passes). The 43 full layers' densities were 27% off, which misses. On metals the outcome was right for 42 of 43 molecules that react on heating, and 18 of 27 that leave whole, which misses. Another 5 of its slowest cases hadn't ended. No rate was checked for a precursor of Mo, Ru or Hf, on a native oxide, or for any precursor on a layer.", "Outside the rates, energies are electronic ones, extrapolated to no smearing, with no zero-point, thermal or entropy terms and no spin–orbit coupling. They hold for this slab and coverage, and the slab's size wasn't varied for this case.", "The layer is one small, perfect patch, and its neighbours' rearranging adds noise to every energy. A molecule beside a gap, a step or an earlier loss may go much sooner. One that has made further bonds to the face or to its neighbours, which this layer leaves out, may go much later.", "These are calculated steps on ideal slabs, and no forecast of whether or where a film grows, even where the methods agree. A rule that we built on such steps called 22 of 50 published cases of selective deposition rightly (44%), where always saying “no selectivity” gets 25.", "The TiSi₂(001) slab isn't in its lowest form. The values here count from the slab as it was prepared, unless they say otherwise. We didn't test whether a state has taken a lower form."], "binding": {"value": {"quantity": "adsorption energy, which is negative where it binds. With its sign turned it's the barrier to desorption, if none lies in the way of adsorption", "eV": {"r²SCAN+rVV10": -0.35, "optB88-vdW": -0.31, "rev-vdW-DF2": -0.32, "RPBE": -0.06}, "agreement": "The slab's 3 methods with dispersion agree on the sign, and span 0.04 eV, or 11% of r²SCAN+rVV10's value. RPBE, without dispersion, has the same sign as r²SCAN+rVV10."}, "held_by": "2 bonds between its H and the face's Ti", "shortest_distances_Å": {"its H to the face's Ti": 1.99}, "its_most_stretched_bond": "H–H, by 7%", "states": {"the surface alone": {"bonded_neighbours_Å": {"Ti77": "8 Si at 2.50 to 2.86"}, "bader_charges_e": {"Ti77": 1.23}, "work_function_eV": 2.77, "d_band_centres_from_the_fermi_level_eV": {"Ti77": 0.71}, "dipole_e_Å": 0.97}, "the free molecule": {"bonded_neighbours_Å": {"H141": "H142 0.74", "H142": "H141 0.74"}, "bader_charges_e": {"H141": 0.0, "H142": 0.0}, "homo_lumo_gap_eV": {"r²SCAN+rVV10": 10.91}}, "the bound molecule": {"bonded_neighbours_Å": {"Ti77": "H142 1.99, H141 2.00, 8 Si at 2.52 to 2.82", "H141": "H142 0.79, Ti77 2.00", "H142": "H141 0.79, Ti77 1.99"}, "bader_charges_e": {"Ti77": 1.24, "H141": -0.06, "H142": -0.05, "sum over the atoms from the gas": -0.11}, "work_function_eV": 2.76, "dipole_e_Å": 0.98}}, "vibrations": {"method": "r²SCAN+rVV10, harmonic, with imaginary wavenumbers written as negative", "moving_atoms": "H2", "zero_point_energy_less_the_reactants_eV": 0.11, "wavenumbers_per_cm": [3482, 1280, 738, 361, 282, -106]}, "positions_Å": "Ti77 4.96 3.85 12.38; H141 5.29 3.56 14.33; H142 4.51 3.72 14.31"}, "reactions": [{"sort": "the group's replacement by the co-reactant", "equation": "C₅H₁₄NSi* + H₂ → SiMe₃(NMe₂) + H*", "reacting_bonds": {"where_the_path's_search_began": "at a Ti atom bonded to one C, eight Si and two Ti, for the first molecule that was tried", "bonds_to_form": ["H142–C98"], "bonds_to_break": ["H141–H142", "C98–Si87"], "pairs_that_the_search_drew_together": ["H141–Ti79"], "bonds_free_to_break_or_stay": ["C98–Ti79", "N110–Ti76"]}, "outcome": "One saddle was found on the path.", "values": [{"quantity": "barrier, from the bound molecule to the highest saddle", "eV": {"r²SCAN+rVV10": 1.35, "optB88-vdW": 1.3, "rev-vdW-DF2": 1.26, "RPBE": 1.25}, "agreement": "The slab's 3 methods with dispersion span 0.09 eV, or 7% of r²SCAN+rVV10's value."}, {"quantity": "energy of the highest saddle, from the reactants apart", "eV": {"r²SCAN+rVV10": 1.0, "optB88-vdW": 0.99, "rev-vdW-DF2": 0.94, "RPBE": 1.19}, "agreement": "The slab's 3 methods with dispersion agree on the sign, and span 0.06 eV, or 6% of r²SCAN+rVV10's value. RPBE, without dispersion, has the same sign as r²SCAN+rVV10."}, {"quantity": "reaction energy with all the products on the surface, from the reactants apart", "eV": {"r²SCAN+rVV10": -0.11, "optB88-vdW": -0.1, "rev-vdW-DF2": -0.1, "RPBE": -0.06}, "agreement": "The slab's 3 methods with dispersion agree on the sign, and span 0.01 eV, or 9% of r²SCAN+rVV10's value. RPBE, without dispersion, has the same sign as r²SCAN+rVV10."}, {"quantity": "reaction energy with the by-product in the gas, from the reactants apart", "eV": {"r²SCAN+rVV10": 0.92, "optB88-vdW": 1.02, "rev-vdW-DF2": 0.89, "RPBE": -0.53}, "agreement": "The slab's 3 methods with dispersion agree on the sign, and span 0.13 eV, or 14% of r²SCAN+rVV10's value. RPBE, without dispersion, has the opposite sign to r²SCAN+rVV10."}, {"quantity": "desorption energy of the by-product, which includes the surface's relaxation afterwards, with no barrier searched for", "eV": {"r²SCAN+rVV10": 1.03, "optB88-vdW": 1.12, "rev-vdW-DF2": 0.98, "RPBE": -0.47}, "agreement": "The slab's 3 methods with dispersion agree on the sign, and span 0.14 eV, or 14% of r²SCAN+rVV10's value. RPBE, without dispersion, has the opposite sign to r²SCAN+rVV10."}], "states": [{"state": "the path's start", "is": "a minimum", "energy_eV": -0.11, "lengths_Å": {"H142–C98": 2.9, "H141–H142": 0.79, "C98–Si87": 1.94, "H141–Ti79": 2.02, "C98–Ti79": 3.31, "N110–Ti76": 2.45}, "other_bonds_since_the_reactants": "Ti79–H142 formed"}, {"state": "the saddle", "is": "a saddle", "energy_eV": 1.0, "lengths_Å": {"H142–C98": 1.57, "H141–H142": 0.93, "C98–Si87": 3.44, "H141–Ti79": 1.85, "C98–Ti79": 2.57, "N110–Ti76": 2.42}, "angles_deg": {"H141–H142–C98": 171, "Si87–C98–H142": 86, "Ti79–C98–H142": 46}, "imaginary_wavenumber_per_cm": 595, "bonded_neighbours_Å": {"Ti76": "N110 2.42, 8 Si at 2.65 to 2.81", "Ti79": "H142 1.84, H141 1.85, C98 2.57, 8 Si at 2.65 to 2.96", "Si87": "Si61 2.38, Si91 2.60, Si93 2.69, Ti55 2.53, Ti77 2.58, Ti79 2.80, Ti76 2.81", "C98": "H100 1.09, H99 1.11, Si97 1.86, Ti79 2.57", "N110": "C109 1.49, C111 1.49, Si97 1.84, Ti76 2.42", "H141": "H142 0.93, Ti79 1.85", "H142": "H141 0.93, Ti79 1.84"}, "bader_charges_e": {"Ti76": 1.35, "Ti79": 1.38, "Si87": -0.58, "C98": -1.11, "N110": -1.46, "H141": -0.28, "H142": 0.09}, "work_function_eV": 2.89, "dipole_e_Å": 0.86}, {"state": "the path's end", "is": "a minimum", "energy_eV": -0.11, "lengths_Å": {"H142–C98": 1.1, "H141–H142": 2.6, "C98–Si87": 3.56, "H141–Ti79": 1.94, "C98–Ti79": 3.26, "N110–Ti76": 2.54}, "bonded_neighbours_Å": {"Ti76": "N110 2.54, 8 Si at 2.65 to 2.85", "Ti79": "H141 1.94, 8 Si at 2.55 to 2.89", "Si87": "Si61 2.39, Si91 2.59, Si93 2.68, Ti55 2.55, Ti77 2.58, Ti76 2.85, Ti79 2.85", "C98": "H100 1.09, H99 1.09, H142 1.10, Si97 1.87", "N110": "C109 1.49, C111 1.49, Si97 1.82, Ti76 2.54", "H141": "Si83 1.67, Ti79 1.94", "H142": "C98 1.10"}, "bader_charges_e": {"Ti76": 1.33, "Ti79": 1.28, "Si87": -0.62, "C98": -0.77, "N110": -1.47, "H141": -0.69, "H142": -0.03}, "work_function_eV": 2.74, "dipole_e_Å": 1.0, "other_bonds_since_the_reactants": "Si83–H141 formed"}, {"state": "the surface after the step", "is": "a minimum", "lengths_Å": {"H141–Ti79": 1.95}, "bonded_neighbours_Å": {"Ti76": "8 Si at 2.52 to 2.86", "Ti79": "H141 1.95, 8 Si at 2.55 to 2.91", "Si87": "Si61 2.46, Si91 2.57, Si93 2.70, Ti55 2.59, Ti77 2.63, Ti79 2.81, Ti76 2.86", "H141": "Si83 1.67, Ti79 1.95"}, "bader_charges_e": {"Ti76": 1.23, "Ti79": 1.27, "Si87": -0.64, "H141": -0.69}, "work_function_eV": 3.19, "dipole_e_Å": 0.6, "other_bonds_since_the_reactants": "Si83–H141 formed"}, {"state": "the leaving gas", "is": "a molecule of SiC₅H₁₅N", "lengths_Å": {"H142–C98": 1.09}, "bonded_neighbours_Å": {"C98": "H100 1.09, H142 1.09, H99 1.09, Si97 1.87", "N110": "C109 1.45, C111 1.45, Si97 1.73", "H142": "C98 1.09"}, "bader_charges_e": {"C98": -0.73, "N110": -1.51, "H142": 0.0}, "homo_lumo_gap_eV": {"r²SCAN+rVV10": 4.75}}], "vibrations_at_its_top": {"method": "r²SCAN+rVV10, harmonic, with imaginary wavenumbers written as negative", "moving_atoms": "C5H16NSi2Ti", "zero_point_energy_less_the_reactants_eV": 0.08, "wavenumbers_per_cm": [3108, 3104, 3099, 3086, 3084, 3065, 3063, 3053, 3052, 3010, 2989, 2987, 2971, 2926, 1939, 1751, 1500, 1487, 1483, 1468, 1455, 1454, 1446, 1443, 1434, 1418, 1365, 1266, 1252, 1231, 1175, 1149, 1112, 1109, 1088, 1023, 1015, 891, 863, 831, 804, 754, 744, 719, 675, 650, 581, 508, 456, 387, 352, 348, 316, 308, 292, 287, 274, 263, 255, 239, 227, 215, 206, 200, 184, 181, 153, 146, 137, 117, 90, 71, 64, 36, -595]}, "positions_Å": {"the saddle": "Ti55 3.61 7.81 10.31; Si61 4.48 5.18 10.23; Ti76 5.79 8.57 12.57; Ti77 4.97 3.88 12.37; Ti79 1.44 7.04 12.60; Si87 4.13 6.32 12.28; Si91 6.72 6.06 12.38; Si93 2.28 4.37 12.44; Si97 4.05 7.30 15.61; C98 2.35 7.63 14.92; H99 1.75 7.40 15.82; H100 2.18 8.70 14.78; C101 4.58 5.50 15.59; H102 5.33 5.27 14.83; H103 3.71 4.87 15.41; H104 5.00 5.22 16.56; C105 3.91 7.72 17.45; H106 3.43 8.68 17.63; H107 4.86 7.69 17.99; H108 3.27 6.95 17.90; C109 5.20 9.74 15.47; N110 5.40 8.36 14.95; C111 6.68 7.88 15.53; H112 4.24 10.14 15.15; H113 5.99 10.39 15.09; H114 5.24 9.76 16.57; H115 6.92 6.89 15.16; H116 6.64 7.86 16.63; H117 7.49 8.56 15.23; H141 0.42 6.36 13.98; H142 1.15 6.77 14.40", "the surface after the step": "Ti55 3.61 7.80 10.32; Si61 4.47 5.21 10.26; Ti76 5.82 8.62 12.37; Ti77 4.98 3.88 12.36; Ti79 1.36 7.04 12.41; Si83 -0.28 4.98 12.42; Si87 4.09 6.35 12.40; Si91 6.65 6.16 12.38; Si93 2.29 4.33 12.42; H141 0.24 6.01 13.63"}}], "rates": {"about": "Rates are by transition-state theory, from each named method's energies on r²SCAN+rVV10's structures, with a value for each temperature. The spread is the range of the methods' logarithms. rev-vdW-DF2 and optB88-vdW are close kin, so their agreement shows little. Gases are ideal, with their translation, rigid rotation, symmetry number and spin. Calculated vibrations are r²SCAN+rVV10's harmonic ones, of the whole molecule and of the surface's light atoms that it engages. A small imaginary one counts as real, and any under 50 cm⁻¹ is raised to that. Every site is taken to cover 0.2 nm², to match the calculated one, to ignore its neighbours and to trap each molecule that strikes it while it's empty. Desorption follows from that by detailed balance. “At once” marks a constant over kT/h, about 10¹³ s⁻¹, where this theory fails and no spread is given. A reaction's rate is how fast an unreacted site is converted for good, if that were its only reaction. A layer's group that leaves as a molecule counts as lost only once it's in the gas. The rate includes the wait for a molecule, so it can't exceed the collisions, and methods that all reach that limit may still differ on the barrier. Tunnelling, other conformers and a weakly bound molecule's free gliding are left out, so the spread isn't the whole error. These are single steps on an ideal face, and not rates of growth.", "celsius": [150, 250, 350, 450], "gas_pressure_Pa": 10, "log10_collisions_with_a_site_per_second": [5.3, 5.2, 5.2, 5.1], "the_whole_molecule": {"vibrations": "calculated", "entropy_of_adsorption_J_per_mol_K_at_250_C_and_1_bar": -104, "desorption": {"log10_prefactor_per_second_at_250_C": 14.4, "arrhenius_activation_energy_eV_at_250_C": {"r²SCAN+rVV10": 0.26, "rev-vdW-DF2": 0.23, "optB88-vdW": 0.22}, "log10_rate_constant_per_second": {"r²SCAN+rVV10": [11.3, 11.9, 12.3, 12.6], "rev-vdW-DF2": [11.7, 12.2, 12.6, 12.8], "optB88-vdW": [11.8, 12.3, 12.6, 12.9], "spread": [0.5, 0.4, 0.3, 0.3]}}, "log10_share_of_sites_taken_if_it_did_not_react": {"r²SCAN+rVV10": [-6.1, -6.7, -7.2, -7.5], "rev-vdW-DF2": [-6.4, -7.0, -7.4, -7.7], "optB88-vdW": [-6.5, -7.1, -7.5, -7.7], "spread": [0.4, 0.4, 0.3, 0.2]}}, "reactions": [{"equation": "C₅H₁₄NSi* + H₂ → SiMe₃(NMe₂) + H*", "vibrations": "calculated", "over_its_transition_state_from_the_bound_molecule": {"log10_prefactor_per_second_at_250_C": 12.7, "arrhenius_activation_energy_eV_at_250_C": {"r²SCAN+rVV10": 1.32, "rev-vdW-DF2": 1.23, "optB88-vdW": 1.27}, "log10_rate_constant_per_second": {"r²SCAN+rVV10": [-3.0, 0.0, 2.0, 3.5], "rev-vdW-DF2": [-1.9, 0.9, 2.8, 4.1], "optB88-vdW": [-2.4, 0.5, 2.4, 3.8], "spread": [1.1, 0.9, 0.8, 0.6]}}, "log10_reverse_rate_constant_per_second": {"r²SCAN+rVV10": [0.4, 2.7, 4.3, 5.5], "rev-vdW-DF2": [1.3, 3.5, 4.9, 6.0], "optB88-vdW": [0.6, 2.9, 4.5, 5.6], "spread": [0.9, 0.8, 0.6, 0.5]}, "desorption_of_its_by_product": {"log10_prefactor_per_second_at_250_C": 19.0, "arrhenius_activation_energy_eV_at_250_C": {"r²SCAN+rVV10": 0.93, "rev-vdW-DF2": 0.88, "optB88-vdW": 1.01}, "log10_rate_constant_per_second": {"r²SCAN+rVV10": [7.9, 10.0, 11.4, 12.4], "rev-vdW-DF2": [8.5, 10.5, 11.8, 12.8], "optB88-vdW": [6.9, 9.2, 10.7, 11.8], "spread": [1.6, 1.3, 1.1, 1.0]}}, "log10_chance_that_a_colliding_molecule_reacts_before_it_leaves": {"r²SCAN+rVV10": [-14.3, -11.9, -10.3, -9.1], "rev-vdW-DF2": [-13.6, -11.3, -9.8, -8.7], "optB88-vdW": [-14.2, -11.9, -10.2, -9.0], "spread": [0.7, 0.6, 0.5, 0.4]}, "log10_rate_per_site_per_second": {"r²SCAN+rVV10": [-9.1, -6.7, -5.1, -4.0], "rev-vdW-DF2": [-8.4, -6.1, -4.6, -3.5], "optB88-vdW": [-9.0, -6.6, -5.0, -3.9], "spread": [0.7, 0.6, 0.5, 0.5]}}]}, "notes_on_the_results": {"doubts": ["This four-layer slab takes a slight (2×1) distortion, which is calculated and not a measured one."]}, "run_times": ["r²SCAN+rVV10 relaxation, with the learned potential PET-MAD choosing the steps, 7 runs (120 to 142 atoms): 114 to 483 s each on 16 vCPUs (AMD EPYC, Intel Xeon).", "r²SCAN+rVV10 single point, with a search for lower electronic states, 10 runs (120 to 142 atoms): 610 to 913 s each on 16 vCPUs (AMD EPYC).", "r²SCAN+rVV10 relaxation of a molecule in the DFT code, with the learned potential PET-MAD choosing the steps, 2 runs (2 to 22 atoms): 15 to 54 s each on 8 vCPUs (AMD EPYC).", "r²SCAN+rVV10 single point of a molecule in the DFT code, with a search for lower electronic states, 2 runs (2 to 22 atoms): 15 to 36 s each on 8 vCPUs (AMD EPYC).", "search for the step's paths with the learned potential PET-MAD and D3(BJ) (142 atoms): 2,456 s on 32 vCPUs (AMD EPYC).", "r²SCAN+rVV10 search for saddles and their ends in the DFT code, with the learned potential PET-MAD choosing the steps (142 atoms): 936 s on 16 vCPUs (AMD EPYC).", "anneals by molecular dynamics, and relaxations with a learned potential, and not DFT (120 atoms): 41 s on one shared H100.", "rev-vdW-DF2 single point of a molecule in the DFT code, with a search for lower electronic states, 2 runs (2 to 22 atoms): 9 to 33 s each on 8 vCPUs (AMD EPYC, Intel Xeon).", "optB88-vdW single point of a molecule in the DFT code, with a search for lower electronic states, 2 runs (2 to 22 atoms): 10 to 35 s each on 8 vCPUs (AMD EPYC, Intel Xeon).", "RPBE single point of a molecule in the DFT code, with a search for lower electronic states, 2 runs (2 to 22 atoms): 5 to 20 s each on 8 vCPUs (AMD EPYC, Intel Xeon).", "rev-vdW-DF2 single point, with a search for lower electronic states (140 atoms): 2,145 s on 16 vCPUs (Intel Xeon).", "optB88-vdW single point, with a search for lower electronic states (140 atoms): 285 s on 16 vCPUs (AMD EPYC).", "RPBE single point, with a search for lower electronic states (140 atoms): 264 s on 16 vCPUs (AMD EPYC).", "rev-vdW-DF2 single points on 4 structures in the DFT code, with a search for lower electronic states (142 atoms): 1,021 s on 16 vCPUs (AMD EPYC).", "optB88-vdW single points on 4 structures in the DFT code, with a search for lower electronic states (142 atoms): 3,506 s on 16 vCPUs (Intel Xeon).", "RPBE single points on 4 structures in the DFT code, with a search for lower electronic states (142 atoms): 1,172 s on 16 vCPUs (AMD EPYC).", "r²SCAN+rVV10 force constants by finite differences in the DFT code, 10 runs (120 to 142 atoms): 299 to 6,118 s each on 16 vCPUs (AMD EPYC, Intel Xeon).", "r²SCAN+rVV10 force constants by finite differences in the DFT code, 2 runs (2 to 22 atoms): 29 to 894 s each on 8 vCPUs (AMD EPYC)."]}